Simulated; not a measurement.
{"formula": "Ca6AuIn2", "space_group": "P4_2/mnm", "property": "Mössbauer parameters", "of": {"nucleus": "197Au"}, "method": {"name": "r²SCAN", "program": "dft", "known_error": "Those of linear gold(I) were 11 to 38% too small, and those of square-planar gold(III) up to 1.9 mm/s off, most of all where the measured one is near zero."}, "notes": ["Spin–orbit coupling is left out, which can move the gradients at and beside Au and In. In our tests it moved some heavy elements' by next to nothing, and Bi's in Bi₂Se₃ by over half.", "The line was fitted to shifts from −1.47 to +2.45 mm/s, so one outside that range may be further off."], "structure": {"cell": {"a": 10.226, "c": 5.359}, "sites": [["Ca", "4f", 0.384, 0.384, 0], ["Ca", "8i", 0.0349, 0.2983, 0], ["Au", "2a", 0, 0, 0], ["In", "4g", 0.2865, 0.7135, 0]], "relaxed_in": "r²SCAN", "starting_structure": "a calculated one from the Alexandria database"}, "values": {"sites": {"Au": {"isomer_shift_mm_per_s": null, "quadrupole_splitting_mm_per_s": -0.85, "Vzz_1e21_V_per_m2": -7.92, "asymmetry": 0.26, "Vzz_axis": "along c"}}}, "ground_state": {"method": "r²SCAN", "program": "dft", "energy_above_hull_meV_per_atom": 17, "magnetic_order": "none"}, "notes_on_the_results": {"notes": ["The parameters are for atoms at rest. Velocities are for the γ ray of 77.3 keV. The splitting has the sign of eQVzz, for the ground level's tabulated quadrupole moment Q of +547 mb (Stone, IAEA, INDC(NDS)-0833, 2021).", "At Au the isomer shift comes out as +7.51 mm/s.", "By Löwdin's projections in the DFT code, Au's d orbitals hold 9.71 electrons, and dxy + dx²−y² − (dxz + dyz)/2 − dz² is +0.01, with z along the axis of Vzz. These counts move charge from anions to cations, so they compare only between sites with like neighbours, and to about 0.03 electron. A positive imbalance makes Vzz more positive, but uneven p orbitals, which aren't counted, often outweigh it.", "The isomer shift is against a source in Pt, from the density at the nucleus by a straight line that is fitted to the measured shifts of 12 sites. It misses those by nearly a fifth of their range, so the shift isn't given as a value."]}, "run_times": {"this_property": ["r²SCAN single point with electric field gradients (18 atoms, 350 k-points): 54 s on 4 vCPUs (Intel Xeon).", "r²SCAN single point with electric field gradients on a coarser k-mesh as a check (18 atoms, 160 k-points): 38 s on 4 vCPUs (Intel Xeon).", "r²SCAN single point (18 atoms, 160 k-points): 21 s on 16 vCPUs (AMD EPYC).", "Together these used 12 vCPU-minutes."]}}